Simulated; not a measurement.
{"formula": "Cs2MoSe4", "space_group": "Pnma", "property": "band gap", "method": {"name": "HSE06, without phonons or spin–orbit coupling, but for the values that name the coupling", "program": "dft", "known_error": "In our tests on 150 semiconductors to which it gave 1 to 4 eV, HSE06 missed the measured gap by 0.3 eV on average, and was up to about 1 eV too narrow in ionic ones."}, "values": {"band_gap_eV": 1.85, "gap_type": "direct", "valence_top_at": "Γ", "conduction_bottom_at": "Γ", "least_direct_gap_eV": 1.85, "band_gap_with_spin_orbit_eV": 1.82}, "structure": {"cell": {"a": 10.344, "b": 7.436, "c": 13.044}, "sites": [["Cs", "4c", 0.0413, 0.25, 0.1616], ["Cs", "4c", 0.3404, 0.25, 0.8961], ["Mo", "4c", 0.2489, 0.25, 0.5797], ["Se", "4c", 0.2087, 0.25, 0.4054], ["Se", "4c", 0.4698, 0.25, 0.6124], ["Se", "8d", 0.1552, -0.0014, 0.652]], "relaxed_in": "r²SCAN+rVV10", "starting_structure": "a calculated one from the Materials Project"}, "ground_state": {"method": "r²SCAN+rVV10", "program": "dft", "energy_above_hull_meV_per_atom": 0, "band_gap_eV": 1.39, "magnetic_order": "none"}, "notes_on_the_results": {"notes": ["The gap with spin–orbit coupling is HSE06's, less the 0.03 eV that the coupling takes from the gap in r²SCAN on this structure."]}, "run_times": {"this_property": ["HSE06 single point with band energies (28 atoms, 4 k-points, bands at 6 k-points): 43 s on 32 vCPUs (AMD EPYC).", "r²SCAN single point (28 atoms, 12 k-points): 33 s on 4 vCPUs (AMD EPYC).", "r²SCAN single point (28 atoms, 54 k-points): 18 s on 16 vCPUs (AMD EPYC).", "r²SCAN single point with band energies, 2 runs (28 atoms, 12 k-points): 13 s (bands at 9 k-points) and 20 s (bands at 27 k-points) on 16 vCPUs (AMD EPYC).", "r²SCAN+SOC single point with band energies (28 atoms, 12 k-points, with a search for the band edges over many further k-points): 30 s on 16 vCPUs (AMD EPYC).", "Together these used 47 vCPU-minutes.", "Of these, the runs added for a study of the band edges with spin–orbit coupling (methods run: r²SCAN, r²SCAN+SOC) used 24 vCPU-minutes.", "A calculation may also rest on runs that weren't added for it."]}}